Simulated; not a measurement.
{"formula": "BaCa2ZnF8", "space_group": "P-1", "property": "band gap", "method": {"name": "HSE06, without phonons or spin–orbit coupling, but for the values that name the coupling", "program": "dft"}, "notes": ["Coordinates of k are in the reciprocal axes of the conventional cell."], "values": {"band_gap_eV": 7.45, "gap_type": "indirect", "valence_top_at": "zone-boundary point k = (0.5, 0, 0.5)", "conduction_bottom_at": "Γ", "least_direct_gap_eV": 7.68, "least_direct_gap_at": "Γ", "band_gap_with_spin_orbit_eV": 7.45}, "structure": {"cell": {"a": 4.345, "b": 5.444, "c": 7.574, "alpha": 90.92, "beta": 85.96, "gamma": 87.83}, "sites": [["Ba", "1a", 0, 0, 0], ["Ca", "2i", 0.4488, 0.5117, 0.2677], ["Zn", "1b", 0, 0, 0.5], ["F", "2i", 0.0657, 0.3111, 0.7292], ["F", "2i", 0.1638, 0.171, 0.297], ["F", "2i", 0.3577, 0.7486, 0.5141], ["F", "2i", 0.4911, 0.7294, 1.0036]], "relaxed_in": "r²SCAN", "starting_structure": "a calculated one from the Alexandria database"}, "ground_state": {"method": "r²SCAN", "program": "dft", "energy_above_hull_meV_per_atom": 115, "band_gap_eV": 5.78, "magnetic_order": "none"}, "notes_on_the_results": {"notes": ["Spin–orbit coupling doesn't change the gap in r²SCAN on this structure, and so is taken not to change HSE06's."], "on_the_method": {"known_error": "In our tests on 19 halides to which it gave over 6 eV, HSE06 was 2 eV narrower than the measured gap on average."}}, "run_times": {"this_property": ["HSE06 single point with band energies (12 atoms, 32 k-points, bands at 4 k-points): 11 s on 16 vCPUs (AMD EPYC).", "r²SCAN+SOC single point with band energies (12 atoms, 48 k-points, with a search for the band edges over many further k-points): 13 s on 16 vCPUs (AMD EPYC).", "Together these used 6.4 vCPU-minutes.", "Of these, the runs added for a study of the band edges with spin–orbit coupling (methods run: r²SCAN+SOC) used 3.5 vCPU-minutes.", "A calculation may also rest on runs that weren't added for it."]}}